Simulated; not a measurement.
{"material": "amorphous Zr₆₇Ti₁₇Hf₁₆ oxide", "family": "optical oxide films and glasses", "design": {"base": "Zr", "second": "Ti", "second_percent": 17, "third": "Hf", "third_percent": 16, "fourth": null, "fourth_percent": 0}, "nominal_atomic_percent": {"Hf": 5.33, "O": 66.67, "Ti": 5.67, "Zr": 22.33}, "method": "One cell of this glass, which learned potentials quenched from the melt and DFT then relaxed. One cell's values scatter about the glass's. Springs kept the hot anions from pairing. So fast a quench leaves more disorder than a real glass has, and the composition may really crystallise or unmix. VASP then calculated the cells in r²SCAN+rVV10 at one k-point, without spin. A cell counts as relaxed if no force is over 0.15 eV/Å. A learned potential proposes how the ions follow a strain or a field, and directions in which it slides are pinned. That can leave one cell's modulus a fifth too high. The moduli are Voigt's averages, an upper bound. Neighbours are counted within 1.32 times the cation's usual distance to its three nearest anions, and their means are over the cations. The mean bond length averages each kind of bond's median. The formation energy is from the elements' crystals and molecules, whose runs had their own cutoff and k-meshes, with no correction. The electrons' responses are plain r²SCAN's. The spectrum is of independent electrons on a finer mesh, with the empty bands raised by HSE06's shift. Tauc's line is fitted where α is 30,000 to 200,000 per cm, and no gap is given where it ends well below the cells' lowest transitions. The index is at 633 nm, from ε∞ in a finite field, with that spectrum's dispersion.", "check_against_measurements": {"summary": "Against measurements on dense films and bulk glasses of oxides and oxynitrides, this method's mean error, and its root-mean-square error in a change, were: density 1% low and 5% (45 cases); Young's modulus 18% low and 21% (29 cases); index 1% high and 3% (34 cases); dielectric constant κ 3% low and 37% (76 cases); Tauc gap 13% low and 23% (31 cases, and 1 with no value). Over amorphous materials of all sorts, they were 1% high and 2% for 50 bond lengths, and 1% high and 13% for 53 coordination numbers. No formation energy or thermal conductivity was compared.", "properties": {"density": {"bar": "met", "least_change_taken_as_resolved": "12%"}, "Young's modulus": {"bar": "missed, with an error in a change of 21% (23% among films), against a bar of 11% and 64% for predicting no change", "least_change_taken_as_resolved": "26%"}, "refractive index": {"bar": "missed, with an error in a change of 4.1% among films, against a bar of 3.5% and 19% for predicting no change", "least_change_taken_as_resolved": "7%"}, "dielectric constant κ": {"bar": "missed, with an error in a change of 37% (45% among films), against a bar of 15% and 90% for predicting no change", "least_change_taken_as_resolved": "57%"}, "Tauc gap": {"bar": "missed, with an error in a change of 23%, against a bar of 9% and 39% for predicting no change", "least_change_taken_as_resolved": "26%"}, "mean bond length": {"bar": "missed, with an error in a change of 2.7% among films, against a bar of 2% and 22% for predicting no change", "least_change_taken_as_resolved": "4%"}, "mean coordination number": {"bar": "missed, with an error in a change of 13% (15% among films), against a bar of 10% and 69% for predicting no change", "least_change_taken_as_resolved": "17%"}}}, "known_limit": "In the comparison with measurements, five of nine films with much La or Zr had a calculated κ of 1.6 to 1.8 times the measured one, though two of LaLuO₃ had a third too little. So a rise in κ that comes from adding either may not be real.", "atoms_in_the_cell": {"Hf": 5, "O": 66, "Ti": 6, "Zr": 22}, "density_g_per_cm3": 5.829, "youngs_modulus_gpa": 150.251, "mean_coordination": 6.485, "mean_bond_length_angstrom": 2.116, "formation_energy_ev_per_atom": -3.611, "static_dielectric_constant": 21.973, "refractive_index": 2.197, "tauc_gap_ev": 4.472, "bulk_modulus_gpa": 129.801, "shear_modulus_gpa": 57.476, "electronic_dielectric_constant": 4.652, "hse06_gap_between_levels_at_gamma_ev": 4.785, "failures": [], "structure_from_the_learned_potential": {"cubic_cell_side_angstrom": 10.654, "positions_angstrom": {"Hf": [[7.111, 10.268, 3.449], [6.446, 5.006, 5.185], [0.819, 0.136, 9.736], [0.945, 8.556, 7.292], [3.87, 0.865, 9.242]], "O": [[10.253, 9.918, 6.187], [6.274, 8.515, 2.23], [9.83, 4.253, 7.12], [10.508, 5.653, 0.38], [5.409, 1.686, 10.146], [3.368, 0.075, 0.553], [6.173, 7.24, 8.316], [3.189, 7.027, 4.21], [7.368, 8.524, 4.577], [9.26, 0.281, 10.609], [2.411, 7.226, 10.013], [7.982, 2.047, 8.123], [6.613, 6.172, 3.424], [10.425, 3.335, 9.529], [2.019, 4.532, 1.785], [1.903, 9.277, 5.522], [8.753, 9.397, 2.574], [4.953, 1.731, 5.025], [6.702, 10.425, 6.63], [4.078, 5.842, 8.681], [1.091, 7.136, 2.034], [10.523, 8.988, 9.124], [4.484, 4.54, 5.116], [7.822, 4.943, 9.025], [5.484, 4.961, 10.586], [4.484, 3.434, 2.208], [4.797, 9.76, 9.315], [5.554, 6.89, 5.598], [2.571, 7.286, 7.329], [7.991, 0.745, 4.864], [2.344, 4.565, 9.887], [1.89, 1.634, 6.315], [10.164, 3.471, 1.515], [2.764, 2.993, 4.234], [4.728, 8.971, 6.802], [8.228, 9.194, 8.019], [9.666, 4.3, 4.052], [6.978, 9.881, 10.621], [4.308, 1.344, 7.346], [4.448, 5.985, 2.235], [5.174, 9.892, 4.334], [6.073, 4.379, 7.316], [1.237, 5.496, 4.202], [7.775, 3.497, 5.723], [2.072, 4.167, 7.177], [0.857, 9.464, 0.743], [0.236, 7.281, 5.857], [8.965, 7.936, 0.351], [2.021, 1.868, 9.303], [5.761, 0.584, 2.033], [2.641, 0.615, 3.288], [6.903, 3.578, 3.488], [0.753, 9.653, 3.239], [10.375, 0.888, 8.243], [3.604, 8.823, 2.272], [10.471, 1.41, 3.52], [4.77, 7.56, 10.602], [9.683, 6.822, 3.585], [9.993, 1.901, 5.935], [2.248, 9.849, 8.546], [8.094, 5.638, 1.432], [0.465, 6.557, 8.499], [7.432, 3.244, 0.684], [7.992, 6.236, 6.108], [8.195, 1.217, 2.332], [0.995, 1.229, 0.938]], "Ti": [[2.05, 5.707, 8.322], [5.039, 10.651, 6.117], [5.933, 5.487, 8.801], [7.96, 3.704, 7.536], [2.327, 10.044, 1.942], [8.583, 9.289, 9.842]], "Zr": [[8.72, 2.503, 4.048], [8.965, 4.381, 10.621], [0.887, 0.4, 4.998], [6.859, 8.181, 6.557], [4.299, 1.719, 3.167], [3.515, 2.93, 6.096], [8.723, 0.446, 6.872], [8.123, 7.435, 2.486], [1.205, 3.184, 0.305], [6.241, 4.639, 1.91], [5.037, 7.755, 3.805], [0.48, 2.659, 7.545], [0.084, 5.265, 2.474], [5.059, 9.349, 0.708], [3.125, 4.923, 3.548], [9.812, 5.624, 5.583], [1.288, 7.749, 4.098], [3.626, 5.82, 0.31], [4.081, 8.019, 8.54], [0.471, 7.515, 10.62], [10.066, 0.189, 1.978], [7.084, 1.276, 0.464]]}}, "structure_relaxed_by_dft": {"cubic_cell_side_angstrom": 10.652, "positions_angstrom": {"Hf": [[7.11, 10.263, 3.452], [6.443, 5.005, 5.186], [0.799, 0.144, 9.737], [0.956, 8.59, 7.289], [3.859, 0.867, 9.244]], "O": [[10.272, 9.927, 6.202], [6.272, 8.516, 2.233], [9.826, 4.242, 7.099], [10.54, 5.621, 0.364], [5.405, 1.677, 10.151], [3.362, 0.098, 0.57], [6.181, 7.24, 8.322], [3.162, 7.012, 4.215], [7.409, 8.504, 4.565], [9.261, 0.266, 10.59], [2.402, 7.224, 9.993], [7.98, 2.043, 8.125], [6.616, 6.165, 3.433], [10.412, 3.344, 9.517], [1.998, 4.522, 1.801], [1.921, 9.296, 5.518], [8.739, 9.401, 2.561], [4.949, 1.701, 5.008], [6.718, 10.394, 6.597], [4.083, 5.848, 8.682], [1.107, 7.125, 2.022], [10.529, 8.986, 9.123], [4.495, 4.525, 5.09], [7.823, 4.938, 9.013], [5.489, 4.986, 10.593], [4.469, 3.449, 2.18], [4.794, 9.766, 9.336], [5.545, 6.887, 5.601], [2.576, 7.299, 7.327], [8.009, 0.742, 4.855], [2.348, 4.578, 9.89], [1.908, 1.636, 6.314], [10.141, 3.462, 1.518], [2.772, 2.983, 4.228], [4.733, 8.969, 6.81], [8.23, 9.186, 8.02], [9.609, 4.331, 4.043], [6.98, 9.877, 10.623], [4.331, 1.333, 7.35], [4.438, 5.995, 2.256], [5.188, 9.843, 4.342], [6.055, 4.377, 7.314], [1.205, 5.478, 4.23], [7.748, 3.47, 5.725], [2.095, 4.155, 7.186], [0.856, 9.465, 0.747], [0.252, 7.305, 5.865], [8.976, 7.917, 0.355], [2.016, 1.874, 9.312], [5.754, 0.58, 2.038], [2.648, 0.593, 3.308], [6.879, 3.551, 3.482], [0.733, 9.662, 3.24], [10.378, 0.897, 8.235], [3.59, 8.823, 2.279], [10.474, 1.426, 3.509], [4.752, 7.57, 10.615], [9.72, 6.861, 3.591], [10.009, 1.894, 5.923], [2.254, 9.864, 8.555], [8.129, 5.629, 1.467], [0.46, 6.553, 8.485], [7.415, 3.249, 0.676], [7.999, 6.231, 6.114], [8.187, 1.215, 2.326], [0.97, 1.241, 0.935]], "Ti": [[2.056, 5.724, 8.313], [5.042, 10.634, 6.112], [5.932, 5.49, 8.798], [7.958, 3.699, 7.528], [2.32, 10.042, 1.942], [8.577, 9.27, 9.84]], "Zr": [[8.716, 2.505, 4.036], [8.957, 4.386, 10.624], [0.903, 0.422, 4.986], [6.871, 8.166, 6.541], [4.286, 1.733, 3.148], [3.538, 2.915, 6.102], [8.726, 0.448, 6.864], [8.12, 7.44, 2.519], [1.196, 3.205, 0.301], [6.242, 4.635, 1.918], [5.011, 7.733, 3.793], [0.488, 2.667, 7.543], [0.063, 5.262, 2.474], [5.056, 9.362, 0.719], [3.097, 4.919, 3.553], [9.842, 5.639, 5.584], [1.276, 7.762, 4.093], [3.626, 5.825, 0.322], [4.086, 8.02, 8.544], [0.469, 7.506, 10.625], [10.059, 0.194, 1.977], [7.093, 1.275, 0.458]]}}, "run_times": ["melt and quench on the learned potential PET-MAD-S 1.6 (with VASP's single points, to correct its pressure), 6 runs (99 to 102 atoms): 5,567 to 6,886 s each on 4 vCPUs (AMD EPYC).", "r²SCAN+rVV10 relaxation in VASP, 6 runs (99 to 102 atoms): 403 to 1,859 s each on 16 vCPUs (AMD EPYC, Intel Xeon).", "r²SCAN response to a field in VASP, 4 runs (99 to 102 atoms): 1,447 to 2,183 s each on 16 vCPUs (AMD EPYC, Intel Xeon).", "r²SCAN+rVV10 force constants in VASP, 4 runs (99 to 102 atoms): 548 to 839 s each on 16 vCPUs (AMD EPYC).", "r²SCAN+rVV10 elastic constants in VASP, 6 runs (99 to 102 atoms): 1,043 to 1,610 s each on 16 vCPUs (AMD EPYC).", "HSE06 levels in VASP, 4 runs (99 to 102 atoms): 196 to 417 s each on 16 vCPUs (AMD EPYC).", "r²SCAN optical spectrum in VASP, 4 runs (99 to 102 atoms): 546 to 1,205 s each on 16 vCPUs (AMD EPYC, Intel Xeon)."]}